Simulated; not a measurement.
{"subject": "A step of wet etching: the Si–Br bond of Si(SiH₃)₃–Br, attacked in water by H₃O⁺ (hydrolysis), with 1 further water molecule", "context": "The cluster is a free molecule that stands for one site of silicon after a halogen's etch, with no lattice to hold it. The etchant is met in acid baths. Clusters and etchants are crossed systematically, so this needn't be a workable etch, and one step's rate isn't a film's etch rate.", "cluster_smiles": "[SiH3][Si:1]([SiH3])([SiH3])[Br:2]", "etchant_smiles": "[OH3+:3]", "numbered_atoms": "1 is the centre, 2 leaves it, and 3 or an atom like it attacks. Protons on N, O, S and halogens are free to move, so the names are of the starting forms.", "total_charge": 1, "method": {"search": "A learned potential (OrbMol-v2), with a correction for the solvent that we fitted to DFT, searched at random for the complexes, intermediates and saddles, with protons passing directly or by way of the other molecules. It kept only paths on which the named etchant breaks the named bond, though a water may bind the centre too, and which leave the cluster's other bonds whole. So an attack by another of the molecules, on another bond or on a capping group may be faster. Most of that search ran on a quicker network that we taught to copy the potential, which then refined the lowest. All structures are closed shells, so no path by way of radicals, or of the solid's own electrons and holes, was searched.", "structures_and_vibrations": "B3LYP-D4 in PySCF, in a C-PCM continuum of water with SMD's radii (but at least 2 Å for metals), then converged the lowest candidates, followed each saddle downhill to both its ends by relaxations in short steps, and gave the vibrations, by differences of its forces. Its basis is def2-SVP on H to F, and def2-TZVP on heavier atoms without the main groups' f functions, with diffuse functions on N, chalcogens and halogens. Every structure, vibration and energy here is from DFT or beyond. ", "energies": "Final energies are single points by PySCF, in the def2-TZVPD basis with density fitting, in SMD's continuum of water at 25 °C, with SMD18's radii for Br and I and at least 2 Å for each metal. Elements past Kr have def2's scalar-relativistic core potentials, and there is no other relativity, no spin–orbit coupling and no counterpoise correction. The second continuum is C-PCM, with 1.2 times the van der Waals radii (1.32 Å for H, and at least 2.4 Å for metals) and no surface tensions. The values in a vacuum are on the same structures. There most ions with two or more negative charges don't bind their last electrons, which only the basis holds in. CCSD(T) is a composite estimate of its basis limit in a vacuum, with ωB97M-V's solvation energy added: Hartree–Fock in quadruple zeta, MP2's correlation extrapolated from triple and quadruple zeta (both by PySCF), and Psi4's DLPNO-CCSD(T) less its local MP2 in triple zeta, with its normal cut-offs, but for a tight one on pairs and looser ones on triples. The bases are jun-cc-pV(n+d)Z for H, B to F and Al to Cl, cc-pwCVnZ for the d block, and aug-cc-pwCVnZ less its highest diffuse shell for the heavier p block, with core potentials from Cu on. The d block's outer cores and the heavier p block's d shells are correlated, and other cores are frozen. On 14 small reactions of ours, the local approximation was 0.014 eV (0.6% of their mean size) from canonical CCSD(T) on average, and at most 0.04 eV (3%), and bound every complex a little too weakly.", "charges_and_bond_orders": "Charges, Wiberg's bond orders (both in intrinsic atomic orbitals) and frontier levels are ωB97M-V's in SMD. Atoms are numbered by their lines in that point's own structure, and angles are in degrees.", "free_energies": "A free energy adds to each method's energy the zero-point and thermal terms of a rigid rotor and harmonic oscillator, with Grimme's free-rotor entropy for soft modes, at 1 mol/L. Each state is the lowest arrangement that was found for it, with no symmetry number or entropy of conformers, so values are for one bond. Changes of conformer and of hydrogen bonds, the moves of protons away from an intermediate's centre or within the reactants' and products' complexes, and a metal's uptake of water are all taken to be fast.", "barriers_and_rates": "The barrier is the largest rise in free energy along the path, from the separate reactants, their complex, or any intermediate that is reached before that rise's top. B3LYP-D4, with estimated thermal terms, judges which minima off the path are so reached. But where such a minimum seemed deep enough to raise the barrier, and its way in lay within about 30 kJ/mol of that top, ωB97M-V at 25 °C settles it for all methods. Every method's barrier is along the path that is lowest by ωB97M-V, which needn't be its own lowest. Rates are Eyring's, with no tunnelling or recrossing. The continuum is that of pure water at 25 °C at every temperature, which is a rough stand-in for a hot or concentrated bath, and its own entropy is counted in the energy. Bringing molecules together costs a gas's entropy here, so a barrier from the separate reactants probably grows too fast with temperature, by roughly 15 kJ/mol in 100 K, and these rates give no reliable activation energy."}, "known_errors": "These calculations missed their check against measurements, in every method. On 31 measured rates of molecules in water, ωB97M-V's barriers are 13 kJ/mol (17%) off on average, which is over a hundredfold in rate. It orders 49 of 53 clearly different pairs of molecules' rates rightly, but its differences are about as far off as the measured ones are large. Against 19 etch rates of Si, Ge and their compounds, each taken as one site's barrier, it's 27 kJ/mol (30%) off, and orders only 16 of 21 clear pairs rightly, so it doesn't predict selectivities. Its 22 activation energies are 30 kJ/mol (51%) too low on average. No molecule tested an oxidation, fluoride's attack on Si, or any bond of Si or Ge but Si–O, and nothing tested HfO₂, ZrO₂, a low-k film or any III–V compound but AlN. The continuum alone hydrates a small ion too weakly, so with few waters the separate reactants lie too high, by tens of kJ/mol where there are none, and the levels above them are too low. The barrier can still be much higher, with so little water to carry a proton or hydrate the group that leaves. Water's own path also runs in such a bath, so a barrier above water's doesn't mean that this etchant slows the step. In our own tests, three new searches in place of the one, with an earlier and less thorough way of following them up, moved 102 barriers by 4 kJ/mol (6%) on average, 13 of them by over 10, and by at most 26. Converging and vibrating the structures again in a triple-zeta basis on every atom moved 21 smaller cases' barriers by 1.2 kJ/mol (1.4%) on average, and by at most 4. The forces leave out the grid's response. Adding it, on a finer grid, moved 34 structures' free energies by 0.3 kJ/mol on average (0.4% of a typical barrier), and by at most 3.", "separate_reactants": {"about": "The zero of every level is the cluster alone at 1 mol/L, and the etchant together with its waters at 1 mol/L, each in the continuum.", "cluster": {"centre": "Si2", "centre's_charge": 0.14, "centre's_neighbours": [{"atoms": "Si2–Br5", "group": "Br, which leaves", "length_ang": 2.303, "bond_order": 0.86, "charge": -0.32, "hydrogen_bonds_accepted": 0}, {"atoms": "Si2–Si1", "group": "SiH₃", "length_ang": 2.346, "bond_order": 0.97, "charge": 0.42, "angle_from_the_leaving_atom": 106}, {"atoms": "Si2–Si3", "group": "SiH₃", "length_ang": 2.346, "bond_order": 0.97, "charge": 0.42, "angle_from_the_leaving_atom": 106}, {"atoms": "Si2–Si4", "group": "SiH₃", "length_ang": 2.346, "bond_order": 0.97, "charge": 0.42, "angle_from_the_leaving_atom": 106}], "highest_filled_eV": -9.547, "lowest_empty_eV": 0.407}, "etchant_with_its_waters": {"molecules": "H₃O⁺ + H₂O", "highest_filled_eV": -13.067}}, "mechanism": "associative: the centre takes a new group, and the bond breaks afterwards", "lowest_path_found": [{"point": "the reactants' complex", "molecules": "Si₄H₉Br + H₃O⁺ + H₂O", "free_energy_at_25_C_kJ_per_mol": {"ωB97M-V": 39.3, "PBE0-D3(BJ)": 37.7, "r²SCAN-D4": 41.0, "LC-ωPBE-D3(BJ)": 37.6, "CCSD(T)": 41.7, "ωB97M-V in C-PCM": 50.8}, "energy_without_thermal_terms_by_ωB97M-V_kJ_per_mol": -14.5, "centre": "Si2", "centre's_charge": 0.14, "centre's_neighbours": [{"atoms": "Si2–Br5", "group": "Br, which leaves", "length_ang": 2.308, "bond_order": 0.86, "charge": -0.32, "hydrogen_bonds_accepted": 0}, {"atoms": "Si2–Si1", "group": "SiH₃", "length_ang": 2.348, "bond_order": 0.97, "charge": 0.42, "angle_from_the_leaving_atom": 105}, {"atoms": "Si2–Si3", "group": "SiH₃", "length_ang": 2.347, "bond_order": 0.97, "charge": 0.42, "angle_from_the_leaving_atom": 106}, {"atoms": "Si2–Si4", "group": "SiH₃", "length_ang": 2.348, "bond_order": 0.97, "charge": 0.42, "angle_from_the_leaving_atom": 105}]}, {"point": "held point 1", "what": "No lower saddle was found for this part, in which Si2–O7 forms. In its place this is the structure relaxed with Si2–O7 held apart, from which DFT falls to the bonded side when it's let go.", "force_left_on_that_bond_eV_per_ang": 0.07, "free_energy_at_25_C_kJ_per_mol": {"ωB97M-V": 82.5, "PBE0-D3(BJ)": 87.0, "r²SCAN-D4": 92.6, "LC-ωPBE-D3(BJ)": 85.9, "CCSD(T)": 83.7, "ωB97M-V in C-PCM": 94.8}, "energy_without_thermal_terms_by_ωB97M-V_kJ_per_mol": 29.8, "centre": "Si2", "centre's_charge": 0.13, "centre's_neighbours": [{"atoms": "Si2–Br5", "group": "Br, which leaves", "length_ang": 2.355, "bond_order": 0.79, "charge": -0.32, "hydrogen_bonds_accepted": 1}, {"atoms": "Si2–Si1", "group": "SiH₃", "length_ang": 2.35, "bond_order": 0.98, "charge": 0.44, "angle_from_the_leaving_atom": 102}, {"atoms": "Si2–Si3", "group": "SiH₃", "length_ang": 2.35, "bond_order": 0.97, "charge": 0.44, "angle_from_the_leaving_atom": 101}, {"atoms": "Si2–Si4", "group": "SiH₃", "length_ang": 2.349, "bond_order": 0.98, "charge": 0.44, "angle_from_the_leaving_atom": 101}, {"atoms": "Si2–O7", "group": "OH₂", "length_ang": 3.368, "bond_order": 0, "charge": -0.8, "hydrogen_bonds_accepted": 0, "angle_from_the_leaving_atom": 179}]}, {"point": "intermediate 1", "what": "an adduct", "molecules": "Si₄H₁₁OBr + H₃O⁺", "free_energy_at_25_C_kJ_per_mol": {"ωB97M-V": 76.6, "PBE0-D3(BJ)": 84.6, "r²SCAN-D4": 89.1, "LC-ωPBE-D3(BJ)": 83.3, "CCSD(T)": 85.7, "ωB97M-V in C-PCM": 84.6}, "energy_without_thermal_terms_by_ωB97M-V_kJ_per_mol": 13.6, "centre": "Si2", "centre's_charge": 0.25, "centre's_neighbours": [{"atoms": "Si2–Br5", "group": "Br, which leaves", "length_ang": 2.696, "bond_order": 0.4, "charge": -0.51, "hydrogen_bonds_accepted": 1}, {"atoms": "Si2–Si1", "group": "SiH₃", "length_ang": 2.346, "bond_order": 0.98, "charge": 0.44, "angle_from_the_leaving_atom": 87}, {"atoms": "Si2–Si3", "group": "SiH₃", "length_ang": 2.345, "bond_order": 0.98, "charge": 0.44, "angle_from_the_leaving_atom": 86}, {"atoms": "Si2–Si4", "group": "SiH₃", "length_ang": 2.346, "bond_order": 0.98, "charge": 0.44, "angle_from_the_leaving_atom": 86}, {"atoms": "Si2–O6", "group": "OH₂", "length_ang": 2.055, "bond_order": 0.33, "charge": -0.68, "hydrogen_bonds_accepted": 0, "angle_from_the_leaving_atom": 178}]}, {"point": "held point 2", "what": "No lower saddle was found for this part, in which Si2–Br5 breaks. In its place this is the structure relaxed with Si2–Br5 held apart, from which DFT falls to the bonded side when it's let go.", "force_left_on_that_bond_eV_per_ang": 0.14, "free_energy_at_25_C_kJ_per_mol": {"ωB97M-V": 116.0, "PBE0-D3(BJ)": 123.1, "r²SCAN-D4": 123.9, "LC-ωPBE-D3(BJ)": 122.0, "CCSD(T)": 124.4, "ωB97M-V in C-PCM": 120.3}, "energy_without_thermal_terms_by_ωB97M-V_kJ_per_mol": 59.8, "centre": "Si2", "centre's_charge": 0.37, "centre's_neighbours": [{"atoms": "Si2–Br5", "group": "Br, which leaves", "length_ang": 4.305, "bond_order": 0, "charge": -0.72, "hydrogen_bonds_accepted": 1}, {"atoms": "Si2–Si1", "group": "SiH₃", "length_ang": 2.356, "bond_order": 0.98, "charge": 0.44, "angle_from_the_leaving_atom": 67}, {"atoms": "Si2–Si3", "group": "SiH₃", "length_ang": 2.355, "bond_order": 0.98, "charge": 0.44, "angle_from_the_leaving_atom": 67}, {"atoms": "Si2–Si4", "group": "SiH₃", "length_ang": 2.353, "bond_order": 0.98, "charge": 0.43, "angle_from_the_leaving_atom": 101}, {"atoms": "Si2–O6", "group": "OH₂", "length_ang": 1.84, "bond_order": 0.53, "charge": -0.64, "hydrogen_bonds_accepted": 0, "angle_from_the_leaving_atom": 154}], "other_imaginary_modes_counted_as_real_per_cm": ["22i"]}, {"point": "the products' complex", "molecules": "Si₄H₁₀O + HBr + H₃O⁺", "free_energy_at_25_C_kJ_per_mol": {"ωB97M-V": 84.8, "PBE0-D3(BJ)": 88.4, "r²SCAN-D4": 86.8, "LC-ωPBE-D3(BJ)": 84.1, "CCSD(T)": 85.9, "ωB97M-V in C-PCM": 85.8}, "energy_without_thermal_terms_by_ωB97M-V_kJ_per_mol": 40.4, "centre": "Si2", "centre's_charge": 0.43, "centre's_neighbours": [{"atoms": "Si2–Br5", "group": "BrH, which leaves", "length_ang": 4.337, "bond_order": 0, "charge": -0.22, "hydrogen_bonds_accepted": 0}, {"atoms": "Si2–Si1", "group": "SiH₃", "length_ang": 2.353, "bond_order": 0.97, "charge": 0.4}, {"atoms": "Si2–Si3", "group": "SiH₃", "length_ang": 2.35, "bond_order": 0.98, "charge": 0.4}, {"atoms": "Si2–Si4", "group": "SiH₃", "length_ang": 2.353, "bond_order": 0.97, "charge": 0.4}, {"atoms": "Si2–O7", "group": "OH", "length_ang": 1.735, "bond_order": 0.65, "charge": -0.79, "hydrogen_bonds_accepted": 2}]}], "barrier": {"at_25_C_kJ_per_mol": {"ωB97M-V": 116.0, "PBE0-D3(BJ)": 123.1, "r²SCAN-D4": 123.9, "LC-ωPBE-D3(BJ)": 122.0, "CCSD(T)": 124.4, "ωB97M-V in C-PCM": 120.3}, "range_over_the_methods_kJ_per_mol": 8.4, "that_range_as_percent_of_ωB97M-V's_barrier": 7, "by_ωB97M-V_it_runs": "from the separate reactants to held point 2", "its_parts_by_ωB97M-V_kJ_per_mol": {"energy_in_a_vacuum": 92.9, "the_continuum": -33.1, "zero_point_energy": 11.3, "thermal_enthalpy": -0.5, "minus_T_times_entropy": 45.5}, "the_same_rise_by_the_structures'_B3LYP-D4_kJ_per_mol": 120.7}, "rates": [{"celsius": 25, "barrier_by_ωB97M-V_kJ_per_mol": 116.0, "log10_of_the_rate_per_second_with_1_mol_per_L_of_etchant": {"ωB97M-V": -7.5, "PBE0-D3(BJ)": -8.8, "r²SCAN-D4": -8.9, "LC-ωPBE-D3(BJ)": -8.6, "CCSD(T)": -9.0, "ωB97M-V in C-PCM": -8.3}, "log10_of_the_dilute_rate_constant_from_the_separate_reactants_by_ωB97M-V_L_per_mol_s": -7.5}, {"celsius": 80, "barrier_by_ωB97M-V_kJ_per_mol": 124.6, "log10_of_the_rate_per_second_with_1_mol_per_L_of_etchant": {"ωB97M-V": -5.6, "PBE0-D3(BJ)": -6.6, "r²SCAN-D4": -6.7, "LC-ωPBE-D3(BJ)": -6.4, "CCSD(T)": -6.8, "ωB97M-V in C-PCM": -6.2}}, {"celsius": 160, "barrier_by_ωB97M-V_kJ_per_mol": 136.9, "log10_of_the_rate_per_second_with_1_mol_per_L_of_etchant": {"ωB97M-V": -3.6, "PBE0-D3(BJ)": -4.4, "r²SCAN-D4": -4.5, "LC-ωPBE-D3(BJ)": -4.3, "CCSD(T)": -4.6, "ωB97M-V in C-PCM": -4.1}}], "net_reaction": {"about": "That bond's reaction with the neutral reagent, between separate molecules in the continuum with no explicit water, each at 1 mol/L but for water, which is pure. Against eight measured equilibria, ωB97M-V's net reactions are 28 kJ/mol (109%) too favourable for the four in which HF replaces a borate's OH, and 6 (47%) off on average for the rest.", "smiles": "O + [SiH3][Si]([SiH3])([SiH3])Br >> Br + O[Si]([SiH3])([SiH3])[SiH3]", "free_energy_at_25_C_kJ_per_mol": {"ωB97M-V": 26.5, "PBE0-D3(BJ)": 33.8, "r²SCAN-D4": 24.9, "LC-ωPBE-D3(BJ)": 29.1, "CCSD(T)": 30.1, "ωB97M-V in C-PCM": 20.0}, "energy_without_thermal_terms_by_ωB97M-V_kJ_per_mol": 43.5}, "starts_in_the_search": 13091, "doubts": ["Some of these results are doubtful; see the notes after them."], "series": ["Si–Br, with H or SiH₃ on the centre, in which what changes is the number of SiH₃ groups on the centre", "Si(SiH₃)₃–Br with each etchant"], "structures_ang": {"the separate cluster": ["Si 1.921 -0.595 1.038", "Si -0.146 0.277 0.353", "Si -1.798 -1.371 0.111", "Si 0.032 1.670 -1.526", "Br -0.856 1.632 2.076", "H 1.742 -1.371 2.292", "H 2.877 0.517 1.278", "H 2.455 -1.486 -0.024", "H -1.923 -2.139 1.376", "H -3.098 -0.729 -0.208", "H -1.415 -2.291 -0.992", "H 0.496 0.867 -2.688", "H -1.294 2.265 -1.833", "H 1.008 2.754 -1.251"], "the reactants' complex": ["Si 1.263 -1.258 1.435", "Si 1.107 -0.674 -0.833", "Si 2.043 1.430 -1.281", "Si -1.008 -0.933 -1.821", "Br 2.447 -2.206 -1.921", "O -2.147 -0.410 1.445", "O -1.335 1.861 1.112", "H 2.700 -1.431 1.772", "H 0.691 -0.183 2.284", "H 0.544 -2.532 1.688", "H 1.234 2.474 -0.599", "H 3.439 1.480 -0.775", "H 2.040 1.682 -2.745", "H -1.894 0.193 -1.431", "H -1.617 -2.221 -1.404", "H -0.834 -0.927 -3.296", "H -2.169 -0.633 2.391", "H -3.063 -0.496 1.128", "H -1.715 0.810 1.270", "H -1.316 2.056 0.156", "H -0.411 1.917 1.424"], "held point 1": ["Si 1.447 0.410 -1.446", "Si -0.367 -0.452 -0.227", "Si -0.679 -2.776 -0.367", "Si -0.807 0.552 1.851", "Br -2.198 0.321 -1.490", "O -1.224 3.533 -1.022", "O 2.222 -1.539 1.631", "H 2.743 0.083 -0.805", "H 1.290 1.887 -1.530", "H 1.405 -0.161 -2.816", "H 0.410 -3.512 0.320", "H -0.705 -3.151 -1.804", "H -1.984 -3.117 0.254", "H 0.254 0.266 2.845", "H -0.908 2.020 1.637", "H -2.112 0.044 2.347", "H -0.325 3.592 -1.416", "H -1.575 2.619 -1.200", "H -1.133 3.637 -0.049", "H 2.546 -2.213 1.014", "H 1.700 -2.042 2.275"], "intermediate 1": ["Si 1.311 0.458 -1.631", "Si -0.595 -0.096 -0.380", "Si -0.904 0.821 1.756", "Si -1.938 -1.888 -1.079", "Br 0.934 -1.956 0.832", "O -1.721 1.373 -1.273", "O 3.123 -0.030 2.050", "H 1.008 1.549 -2.596", "H 1.775 -0.736 -2.379", "H 2.383 0.914 -0.711", "H 0.415 1.218 2.310", "H -1.783 2.019 1.694", "H -1.528 -0.192 2.641", "H -2.467 -2.605 0.108", "H -1.126 -2.823 -1.897", "H -3.079 -1.396 -1.896", "H -1.786 1.384 -2.246", "H -2.626 1.530 -0.946", "H 2.683 0.593 2.670", "H 3.511 0.503 1.323", "H 2.409 -0.640 1.651"], "held point 2": ["Si 1.671 0.979 -1.009", "Si -0.510 0.852 -0.127", "Si -0.786 1.207 2.185", "Si -1.787 -0.928 -0.986", "Br 2.394 -1.272 2.239", "O -1.265 2.374 -0.833", "O 1.647 -3.106 0.003", "H 1.557 1.708 -2.300", "H 2.163 -0.396 -1.257", "H 2.571 1.715 -0.092", "H 0.391 1.904 2.751", "H -1.999 2.053 2.341", "H -1.003 -0.103 2.838", "H -1.254 -2.176 -0.384", "H -1.652 -0.978 -2.463", "H -3.211 -0.750 -0.608", "H -1.188 2.588 -1.786", "H -2.123 2.722 -0.514", "H 1.799 -2.652 -0.852", "H 0.692 -3.318 0.047", "H 1.894 -2.425 0.806"], "the products' complex": ["Si -2.623 1.008 0.102", "Si -0.617 -0.221 0.117", "Si 0.558 0.026 2.136", "Si -0.968 -2.486 -0.415", "Br 1.051 3.728 -0.539", "O 2.893 -0.036 -1.217", "O 0.437 0.462 -1.081", "H -3.555 0.397 1.084", "H -3.234 0.962 -1.252", "H -2.367 2.423 0.474", "H 0.796 1.463 2.426", "H -0.267 -0.569 3.218", "H 1.861 -0.682 2.060", "H -1.856 -3.088 0.612", "H 0.329 -3.211 -0.433", "H -1.610 -2.603 -1.750", "H 0.817 2.326 -0.821", "H 3.054 -0.989 -1.066", "H 3.341 0.452 -0.497", "H 1.857 0.152 -1.159", "H 0.104 0.487 -1.997"]}, "notes_on_the_results": {"doubts": ["The highest point of the climb is held point 2, and no saddle, so the barrier is only a rough one."]}, "run_times": ["search by a learned potential (OrbMol-v2) plus a model of solvation, 5 runs (7 to 21 atoms): 21 to 1,068 s each on 16 vCPUs (AMD EPYC, Intel Xeon).", "convergence of saddles, with the descents to their ends, by B3LYP-D4 in C-PCM water, in PySCF, 3 runs (21 atoms): 435 to 576 s each on 8 vCPUs (AMD EPYC).", "relaxation of the lowest candidates by B3LYP-D4 in C-PCM water, in PySCF, 5 runs (14 to 21 atoms): 30 to 513 s each on 8 vCPUs (AMD EPYC, Intel Xeon).", "vibrations by B3LYP-D4 in C-PCM water, in PySCF, 7 runs (14 to 21 atoms): 125 to 610 s each on 16 vCPUs (AMD EPYC, Intel Xeon).", "def2-TZVPD single points in PySCF, in four functionals in SMD water, and in ωB97M-V also in C-PCM and a vacuum, 12 runs (2 to 21 atoms): 16 to 449 s each on 4 vCPUs (AMD EPYC, Intel Xeon).", "relaxed scan of a bond by B3LYP-D4 in C-PCM water, in PySCF (21 atoms): 556 s on 8 vCPUs (AMD EPYC).", "search by a learned potential (OrbMol-v2) plus a model of solvation, 3 runs (2 to 7 atoms): 10 to 29 s each on 4 vCPUs (AMD EPYC).", "relaxation of the lowest candidates by B3LYP-D4 in C-PCM water, in PySCF, 4 runs (2 to 15 atoms): 15 to 36 s each on 4 vCPUs (AMD EPYC).", "vibrations by B3LYP-D4 in C-PCM water, in PySCF, 3 runs (2 to 7 atoms): 7 to 29 s each on 4 vCPUs (AMD EPYC)."]}